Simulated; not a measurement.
{"formula": "K3Na2SnP3", "space_group": "Cmce", "property": "point defect", "of": {"defect": "K on Na's site", "site": ["Na", "8d", 0.2446, 0, 0]}, "method": {"name": "r²SCAN+rVV10 supercell at one k-point, searched from several starting structures in PBEsol, corrected for its size, and set against HSE06's band edges", "program": "VASP 6.6.1, with our DFT code for the band edges and the permittivity, and pydefect 0.10.1 for the correction", "known_error": "This sort of defect wasn't checked systematically, but donors' levels deeper than 0.1 eV were 0.4 eV from measured ones on average, and anion vacancies' 0.6 eV, and localised holes were up to 0.8 eV too deep; formation energies were 0.5 eV off for Schottky and Frenkel pairs, nearly all in halides, and a like calculation of neutral oxygen vacancies was 0.8 eV off."}, "notes": ["Charges from +2 to −2 were calculated, in a supercell of 72 atoms whose images lie 10.5 Å apart. There, at one mean-value k-point, away from Γ, VASP relaxed 16 defect structures with PBEsol, and then, with r²SCAN+rVV10, the best at each charge that the defect held. A relaxation stops, often at its first step in the second functional, once it is predicted to gain under 4 meV more in the first or 8 meV in the second, and that gain is counted. One that runs out of steps may have up to 50 meV left. The size correction (after Kumagai and Oba) uses a static permittivity of 8.6 to 13.2 by axis. Of two sites it is on the one that is lowest at a charge of 0, by 0.08 eV in PBEsol. Its other charges were started only there, and on another site its levels may differ.", "An electron that might trap itself beside it wasn't sought. Only the nearest neighbours are listed, so longer bonds may be left out.", "The remaining notes are on the crystal's structure and ground state.", "The gap in r²SCAN+rVV10 is typically 20 to 30% too narrow, by our tests."], "caution": "Some of these results are doubtful; see the notes after them.", "values": {"host_band_gap_eV": 1.82, "stable_charges": [1, 0], "transition_levels": [{"charges": "+1/0", "above_valence_band_eV": 0.2, "below_conduction_band_eV": 1.62, "kind": "hole localised at the defect"}], "formation_energy_with_fermi_level_at_valence_band_top_eV": {"+1": 0.36, "0": 0.56}, "formation_energy_with_fermi_level_in_mid_gap_eV": 0.56, "growth_for_these_energies": {"favours_the_defect": "most", "chemical_potentials_from_elements_at_0_K_eV": {"K": -0.17, "Na": -0.32}, "in_equilibrium_with": ["solid K₅SnP₃ (structure by analogy)"]}, "opposite_growth": {"chemical_potentials_from_elements_at_0_K_eV": {"K": -0.55, "Na": -0.41}, "in_equilibrium_with": ["solid Na₅SnP₃ from the Materials Project"], "adds_to_formation_energy_eV": 0.29}, "unpaired_electrons": {"+1": 1, "0": 0}, "capture_of_a_carrier": {"charge_before": 1, "captures": "electron", "zero_phonon_line_eV": 1.63, "relaxation_energy_eV": 0.4, "mean_phonon_energy_meV": 22, "huang_rhys_factor": 18.1, "classical_barrier_to_nonradiative_capture_eV": 0.94, "emission_peak_if_radiative_eV": 1.23, "emission_width_at_300_K_eV": 0.35}}, "structure": {"cell": {"a": 19.827, "b": 6.617, "c": 14.904}, "sites": [["K", "8f", 0, 0.2359, 0.1802], ["K", "16g", 0.1673, 0.228, 0.8239], ["Na", "8d", 0.0808, 0, 0], ["Na", "8d", 0.2446, 0, 0], ["Sn", "8d", 0.4114, 0, 0], ["P", "8f", 0, 0.2043, 0.407], ["P", "16g", 0.1583, 0.2205, 0.604]], "relaxed_in": "r²SCAN+rVV10", "starting_structure": "a calculated one from the Materials Project"}, "ground_state": {"method": "r²SCAN+rVV10", "program": "our DFT code", "energy_above_hull_meV_per_atom": 0, "magnetic_order": "none"}, "notes_on_the_results": {"notes": ["Aligned by the mean electrostatic potential, HSE06's valence-band top lies 0.27 eV below r²SCAN+rVV10's, and its conduction-band bottom 0.10 eV above r²SCAN+rVV10's, whose gap is 1.45 eV with the supercell's settings. These values leave out spin–orbit coupling, which hardly changes the ground state's gap. Unless it is said below, a deep level stays put while those edges move, so its depth changes by that edge's shift.", "At the level (+1/0) the hole is localised on a pair of P that were 4.14 Å apart. Its energy is taken from the orbital that it empties, in the distorted cell with that orbital filled, since r²SCAN would spread it out, and moves with the valence-band top from r²SCAN to HSE06.", "At a charge of 0, it has 4 P at 3.02 to 3.07 Å, 3 Na at 3.21 to 3.36 Å, 1 Sn at 3.41 Å and 2 K at 3.46 Å, where Na had 4 P at 2.87 to 2.96 Å, 3 Na at 3.25 to 3.32 Å, 1 Sn at 3.31 Å and 2 K at 3.39 Å. At a charge of +1 the defect has the localised hole. It is shared by two P, which close from 4.14 to 3.87 Å and hold 42% and 19% of its orbital.", "At a charge of +1 the defect can capture an electron from the conduction-band bottom, which frees 1.63 eV. The atoms then move, by 3.3 amu^½ Å in mass-weighted distance, and give 0.40 eV to phonons, so the emission peaks at 1.23 eV. Of that relaxation, 0.14 eV is the correction for the cell's size, mostly for the ions' polarisation beyond it. The motion and its forces are only those within the cell. By the forces that set off that motion, the phonons' mean energy is 22 meV, and so the Huang–Rhys factor is 18. That makes the band 0.22 eV wide at half its height in the cold, and 0.35 eV at 300 K. The two states' parabolas cross 0.94 eV up, which is the classical barrier to capture without light. Any error in HSE06's gap passes into these energies. Stiff modes rule the phonons' mean energy, so the Huang–Rhys factor is a lower bound. In our tests in GaN, this method's emission peaks were 0.15 to 0.9 eV too low.", "With the Fermi level at the valence-band top, the formation energy is 1.82 eV at a charge of +2. By these runs that charge is never stable, and in a larger cell the defect may not keep it."]}, "run_times": {"this_property": ["Our DFT code, r²SCAN single point (36 atoms, 12 k-points): 25 s on 4 vCPUs (AMD EPYC).", "Our DFT code, r²SCAN single point (36 atoms, 48 k-points): 17 s on 16 vCPUs (AMD EPYC).", "Our DFT code, r²SCAN single point with band energies, 3 runs (36 atoms): from 10 s (24 k-points, bands at 4 k-points) to 27 s (12 k-points, bands at 59 k-points) on 16 vCPUs (AMD EPYC), summing to 57 s.", "Our DFT code, HSE06 single point with band energies (36 atoms, 6 k-points, bands at 2 k-points): 2.8 min on 32 vCPUs (Intel Xeon).", "Our DFT code, r²SCAN DFPT Γ-point phonons, permittivity and Born charges with their ground state (36 atoms, 16 k-points, further k-points of its own for the field's response): 3.0 min on 16 vCPUs (AMD EPYC).", "pydefect, finite-size charge corrections, 18 runs: 2 to 5 s each on 4 vCPUs, summing to 44 s.", "Its runs, timed or not, include those on the perfect crystal, and any on an element, but not those behind its hull of competing phases."]}}